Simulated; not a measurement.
{"series": "A free film of a compound in the phase antipolar orthorhombic (Pbca) with (001) faces, 5 layers of cations thick, at its crystal's own lattice, bare", "what_changes": "the compound", "about": "These values are gathered from the members' own records, and the series may have further members that aren't given here. A pair of members is compared in the methods that have both. The methods disagree on it if two put it in opposite orders, each by more than any stated margin, and it's otherwise too close to tell if one is within that margin. Signs are counted likewise. A percentage is null where the mean size is within the margin. Agreement between methods doesn't show that they're right.", "quantities": [{"quantity": "the mean surface energy of its two faces, in J/m²", "methods_and_checks": ["Single points, in VASP unless another code is named, on r²SCAN+rVV10 structures that the learned potential PET-MAD searched, at 0 K with static nuclei. One-shot HSE06 is HSE06's energy and levels on r²SCAN+rVV10's orbitals, without self-consistency. r²SCAN+rVV10's bare surface energies, as means over Wulff shapes, against 17 measured on oxides, nearly all by calorimetry on powders: 28% off on average (our mark is 25%), and 7 are too large in size; the changes between them are 79% off (mark 50%), and 37 of 49 go the right way. This missed our marks. The measurements disagree too: monoclinic ZrO2 has 3.45 J/m² by its heat of solution (Radha et al., 2009), and 1.93 by that of adsorbing water (Drazin and Castro, 2015). r²SCAN+rVV10's shifts of the outer atoms, against 18 from diffraction on TiO2, Al2O3, MgO and ZnO: 64% off on average (our mark is 40%), and 12 are too large in size; 16 of 18 have the right sign. This missed our marks. A search with twice the effort, from another seed, found a lower form, by over 0.02 J/m², in 0 of 40 bare films that keep their phase. The largest gain was 0.00 J/m², or 0% of their mean surface energy. The records give the forms so found, but a film with no such start may have missed as much."], "members": [{"member": "HfO2", "note": "A film that we count as having left this phase is 0.18 J/m² lower in r²SCAN+rVV10. Any faces with which it leaves its phase are passed over, so its faces needn't be those that it has at other thicknesses. It was cut through a plane of cations, which left at least one face grooved or stepped, with its outer plane only partly filled. Its layers here are equal groups of cations in order of their heights as cut, and one may span two planes.", "r²SCAN+rVV10": 2.212, "r²SCAN": 1.929, "PBEsol": 1.774, "LDA": 2.019, "one-shot HSE06": 1.76}, {"member": "ZrO2", "note": "A film that we count as having left this phase is 0.18 J/m² lower in r²SCAN+rVV10. Any faces with which it leaves its phase are passed over, so its faces needn't be those that it has at other thicknesses. It was cut through a plane of cations, which left at least one face grooved or stepped, with its outer plane only partly filled. Its layers here are equal groups of cations in order of their heights as cut, and one may span two planes.", "r²SCAN+rVV10": 1.974, "r²SCAN": 1.711, "PBEsol": 1.57, "LDA": 1.818, "one-shot HSE06": 1.578}, {"member": "Hf0.5Zr0.5O2", "note": "A film that we count as having left this phase is 0.18 J/m² lower in r²SCAN+rVV10. Any faces with which it leaves its phase are passed over, so its faces needn't be those that it has at other thicknesses. It was cut through a plane of cations, which left at least one face grooved or stepped, with its outer plane only partly filled. Its layers here are equal groups of cations in order of their heights as cut, and one may span two planes.", "r²SCAN+rVV10": 2.086, "r²SCAN": 1.813, "PBEsol": 1.667, "LDA": 1.914, "one-shot HSE06": 1.662}], "agreement": {"margin": 0.02, "all methods": {"on_each_member's_sign": {"agree": 3, "disagree": 0}, "on_each_pair's_order": {"agree": 3, "disagree": 0}}, "r²SCAN against r²SCAN+rVV10": {"on_each_member's_sign": {"agree": 3, "disagree": 0}, "on_each_pair's_order": {"agree": 3, "disagree": 0}, "mean_difference": -0.273, "mean_absolute_difference_as_percent_of_the_mean_size": 13.1, "mean_absolute_difference_in_changes_between_members_as_percent_of_their_mean_size": 8.4}, "PBEsol against r²SCAN+rVV10": {"on_each_member's_sign": {"agree": 3, "disagree": 0}, "on_each_pair's_order": {"agree": 3, "disagree": 0}, "mean_difference": -0.42, "mean_absolute_difference_as_percent_of_the_mean_size": 20.1, "mean_absolute_difference_in_changes_between_members_as_percent_of_their_mean_size": 14.3}, "LDA against r²SCAN+rVV10": {"on_each_member's_sign": {"agree": 3, "disagree": 0}, "on_each_pair's_order": {"agree": 3, "disagree": 0}, "mean_difference": -0.174, "mean_absolute_difference_as_percent_of_the_mean_size": 8.3, "mean_absolute_difference_in_changes_between_members_as_percent_of_their_mean_size": 15.5}, "one-shot HSE06 against r²SCAN+rVV10": {"on_each_member's_sign": {"agree": 3, "disagree": 0}, "on_each_pair's_order": {"agree": 3, "disagree": 0}, "mean_difference": -0.424, "mean_absolute_difference_as_percent_of_the_mean_size": 20.3, "mean_absolute_difference_in_changes_between_members_as_percent_of_their_mean_size": 23.5}}}, {"quantity": "the film's energy over the compound's usual crystal, in meV per cation", "methods_and_checks": ["Single points, in VASP unless another code is named, on r²SCAN+rVV10 structures that the learned potential PET-MAD searched, at 0 K with static nuclei. One-shot HSE06 is HSE06's energy and levels on r²SCAN+rVV10's orbitals, without self-consistency. r²SCAN+rVV10's bare surface energies, as means over Wulff shapes, against 17 measured on oxides, nearly all by calorimetry on powders: 28% off on average (our mark is 25%), and 7 are too large in size; the changes between them are 79% off (mark 50%), and 37 of 49 go the right way. This missed our marks. The measurements disagree too: monoclinic ZrO2 has 3.45 J/m² by its heat of solution (Radha et al., 2009), and 1.93 by that of adsorbing water (Drazin and Castro, 2015). r²SCAN+rVV10's shifts of the outer atoms, against 18 from diffraction on TiO2, Al2O3, MgO and ZnO: 64% off on average (our mark is 40%), and 12 are too large in size; 16 of 18 have the right sign. This missed our marks. A search with twice the effort, from another seed, found a lower form, by over 0.02 J/m², in 0 of 40 bare films that keep their phase. The largest gain was 0.00 J/m², or 0% of their mean surface energy. The records give the forms so found, but a film with no such start may have missed as much."], "members": [{"member": "HfO2", "note": "A film that we count as having left this phase is 0.18 J/m² lower in r²SCAN+rVV10. Any faces with which it leaves its phase are passed over, so its faces needn't be those that it has at other thicknesses. It was cut through a plane of cations, which left at least one face grooved or stepped, with its outer plane only partly filled. Its layers here are equal groups of cations in order of their heights as cut, and one may span two planes.", "r²SCAN+rVV10": 742.4, "r²SCAN": 670.5, "PBEsol": 618.5, "LDA": 684.6, "one-shot HSE06": 628.4}, {"member": "ZrO2", "note": "A film that we count as having left this phase is 0.18 J/m² lower in r²SCAN+rVV10. Any faces with which it leaves its phase are passed over, so its faces needn't be those that it has at other thicknesses. It was cut through a plane of cations, which left at least one face grooved or stepped, with its outer plane only partly filled. Its layers here are equal groups of cations in order of their heights as cut, and one may span two planes.", "r²SCAN+rVV10": 673.8, "r²SCAN": 605.6, "PBEsol": 560.3, "LDA": 627.7, "one-shot HSE06": 576.5}, {"member": "Hf0.5Zr0.5O2", "note": "A film that we count as having left this phase is 0.18 J/m² lower in r²SCAN+rVV10. Any faces with which it leaves its phase are passed over, so its faces needn't be those that it has at other thicknesses. It was cut through a plane of cations, which left at least one face grooved or stepped, with its outer plane only partly filled. Its layers here are equal groups of cations in order of their heights as cut, and one may span two planes.", "r²SCAN+rVV10": 705.6, "r²SCAN": 635.4, "PBEsol": 587.5, "LDA": 654.6, "one-shot HSE06": 599.8}], "agreement": {"margin": 3.0, "all methods": {"on_each_member's_sign": {"agree": 3, "disagree": 0}, "on_each_pair's_order": {"agree": 3, "disagree": 0}}, "r²SCAN against r²SCAN+rVV10": {"on_each_member's_sign": {"agree": 3, "disagree": 0}, "on_each_pair's_order": {"agree": 3, "disagree": 0}, "mean_difference": -70.1, "mean_absolute_difference_as_percent_of_the_mean_size": 9.9, "mean_absolute_difference_in_changes_between_members_as_percent_of_their_mean_size": 5.4}, "PBEsol against r²SCAN+rVV10": {"on_each_member's_sign": {"agree": 3, "disagree": 0}, "on_each_pair's_order": {"agree": 3, "disagree": 0}, "mean_difference": -118.0, "mean_absolute_difference_as_percent_of_the_mean_size": 16.8, "mean_absolute_difference_in_changes_between_members_as_percent_of_their_mean_size": 15.2}, "LDA against r²SCAN+rVV10": {"on_each_member's_sign": {"agree": 3, "disagree": 0}, "on_each_pair's_order": {"agree": 3, "disagree": 0}, "mean_difference": -51.6, "mean_absolute_difference_as_percent_of_the_mean_size": 7.3, "mean_absolute_difference_in_changes_between_members_as_percent_of_their_mean_size": 17.1}, "one-shot HSE06 against r²SCAN+rVV10": {"on_each_member's_sign": {"agree": 3, "disagree": 0}, "on_each_pair's_order": {"agree": 3, "disagree": 0}, "mean_difference": -106.0, "mean_absolute_difference_as_percent_of_the_mean_size": 14.9, "mean_absolute_difference_in_changes_between_members_as_percent_of_their_mean_size": 24.3}}}, {"quantity": "the film's gap, in eV", "methods_and_checks": ["Single points, in VASP unless another code is named, on r²SCAN+rVV10 structures that the learned potential PET-MAD searched, at 0 K with static nuclei. One-shot HSE06 is HSE06's energy and levels on r²SCAN+rVV10's orbitals, without self-consistency. The crystals' ionisation energies in HSE06, one-shot or self-consistent, against 9 from photoemission on oxides and GaN: 7% off on average (our mark is 10%), and 3 are too large in size; the changes between them are 71% off (mark 50%), and 24 of 27 go the right way. This missed our marks. A search with twice the effort, from another seed, found a lower form, by over 0.02 J/m², in 0 of 40 bare films that keep their phase. The largest gain was 0.00 J/m², or 0% of their mean surface energy. The records give the forms so found, but a film with no such start may have missed as much. One-shot gaps are wider than self-consistent ones by 10% in TiO2, 32% in CeO2, and within 5% of them in our other compounds that had both."], "members": [{"member": "HfO2", "note": "A film that we count as having left this phase is 0.18 J/m² lower in r²SCAN+rVV10. Any faces with which it leaves its phase are passed over, so its faces needn't be those that it has at other thicknesses. It was cut through a plane of cations, which left at least one face grooved or stepped, with its outer plane only partly filled. Its layers here are equal groups of cations in order of their heights as cut, and one may span two planes.", "r²SCAN+rVV10": 4.01, "one-shot HSE06": 5.2}, {"member": "ZrO2", "note": "A film that we count as having left this phase is 0.18 J/m² lower in r²SCAN+rVV10. Any faces with which it leaves its phase are passed over, so its faces needn't be those that it has at other thicknesses. It was cut through a plane of cations, which left at least one face grooved or stepped, with its outer plane only partly filled. Its layers here are equal groups of cations in order of their heights as cut, and one may span two planes.", "r²SCAN+rVV10": 3.77, "one-shot HSE06": 4.93}, {"member": "Hf0.5Zr0.5O2", "note": "A film that we count as having left this phase is 0.18 J/m² lower in r²SCAN+rVV10. Any faces with which it leaves its phase are passed over, so its faces needn't be those that it has at other thicknesses. It was cut through a plane of cations, which left at least one face grooved or stepped, with its outer plane only partly filled. Its layers here are equal groups of cations in order of their heights as cut, and one may span two planes.", "r²SCAN+rVV10": 3.85, "one-shot HSE06": 5.02}], "agreement": {"margin": 0.05, "one-shot HSE06 against r²SCAN+rVV10": {"on_each_member's_sign": {"agree": 3, "disagree": 0}, "on_each_pair's_order": {"agree": 3, "disagree": 0}, "mean_difference": 1.17, "mean_absolute_difference_as_percent_of_the_mean_size": 30.3, "mean_absolute_difference_in_changes_between_members_as_percent_of_their_mean_size": 12.5}}}, {"quantity": "the crystal's ionisation energy through the film's faces, as their mean, in eV", "methods_and_checks": ["Single points, in VASP unless another code is named, on r²SCAN+rVV10 structures that the learned potential PET-MAD searched, at 0 K with static nuclei. One-shot HSE06 is HSE06's energy and levels on r²SCAN+rVV10's orbitals, without self-consistency. The crystals' ionisation energies in HSE06, one-shot or self-consistent, against 9 from photoemission on oxides and GaN: 7% off on average (our mark is 10%), and 3 are too large in size; the changes between them are 71% off (mark 50%), and 24 of 27 go the right way. This missed our marks. A search with twice the effort, from another seed, found a lower form, by over 0.02 J/m², in 0 of 40 bare films that keep their phase. The largest gain was 0.00 J/m², or 0% of their mean surface energy. The records give the forms so found, but a film with no such start may have missed as much. One-shot gaps are wider than self-consistent ones by 10% in TiO2, 32% in CeO2, and within 5% of them in our other compounds that had both."], "members": [{"member": "HfO2", "note": "A film that we count as having left this phase is 0.18 J/m² lower in r²SCAN+rVV10. Any faces with which it leaves its phase are passed over, so its faces needn't be those that it has at other thicknesses. It was cut through a plane of cations, which left at least one face grooved or stepped, with its outer plane only partly filled. Its layers here are equal groups of cations in order of their heights as cut, and one may span two planes.", "r²SCAN+rVV10": 7.85, "one-shot HSE06": 8.61}, {"member": "ZrO2", "note": "A film that we count as having left this phase is 0.18 J/m² lower in r²SCAN+rVV10. Any faces with which it leaves its phase are passed over, so its faces needn't be those that it has at other thicknesses. It was cut through a plane of cations, which left at least one face grooved or stepped, with its outer plane only partly filled. Its layers here are equal groups of cations in order of their heights as cut, and one may span two planes.", "r²SCAN+rVV10": 7.65, "one-shot HSE06": 8.4}, {"member": "Hf0.5Zr0.5O2", "note": "A film that we count as having left this phase is 0.18 J/m² lower in r²SCAN+rVV10. Any faces with which it leaves its phase are passed over, so its faces needn't be those that it has at other thicknesses. It was cut through a plane of cations, which left at least one face grooved or stepped, with its outer plane only partly filled. Its layers here are equal groups of cations in order of their heights as cut, and one may span two planes.", "r²SCAN+rVV10": 7.75, "one-shot HSE06": 8.5}], "agreement": {"margin": 0.05, "one-shot HSE06 against r²SCAN+rVV10": {"on_each_member's_sign": {"agree": 3, "disagree": 0}, "on_each_pair's_order": {"agree": 3, "disagree": 0}, "mean_difference": 0.753, "mean_absolute_difference_as_percent_of_the_mean_size": 9.7, "mean_absolute_difference_in_changes_between_members_as_percent_of_their_mean_size": 5.0}}}, {"quantity": "the mean surface stress, in N/m", "methods_and_checks": ["Single points, in VASP unless another code is named, on r²SCAN+rVV10 structures that the learned potential PET-MAD searched, at 0 K with static nuclei. One-shot HSE06 is HSE06's energy and levels on r²SCAN+rVV10's orbitals, without self-consistency. It hasn't been checked against measurements. A search with twice the effort, from another seed, found a lower form, by over 0.02 J/m², in 0 of 40 bare films that keep their phase. The largest gain was 0.00 J/m², or 0% of their mean surface energy. The records give the forms so found, but a film with no such start may have missed as much."], "members": [{"member": "HfO2", "note": "A film that we count as having left this phase is 0.18 J/m² lower in r²SCAN+rVV10. Any faces with which it leaves its phase are passed over, so its faces needn't be those that it has at other thicknesses. It was cut through a plane of cations, which left at least one face grooved or stepped, with its outer plane only partly filled. Its layers here are equal groups of cations in order of their heights as cut, and one may span two planes.", "r²SCAN+rVV10": 0.13}, {"member": "ZrO2", "note": "A film that we count as having left this phase is 0.18 J/m² lower in r²SCAN+rVV10. Any faces with which it leaves its phase are passed over, so its faces needn't be those that it has at other thicknesses. It was cut through a plane of cations, which left at least one face grooved or stepped, with its outer plane only partly filled. Its layers here are equal groups of cations in order of their heights as cut, and one may span two planes.", "r²SCAN+rVV10": 0.12}, {"member": "Hf0.5Zr0.5O2", "note": "A film that we count as having left this phase is 0.18 J/m² lower in r²SCAN+rVV10. Any faces with which it leaves its phase are passed over, so its faces needn't be those that it has at other thicknesses. It was cut through a plane of cations, which left at least one face grooved or stepped, with its outer plane only partly filled. Its layers here are equal groups of cations in order of their heights as cut, and one may span two planes.", "r²SCAN+rVV10": 0.14}]}]}